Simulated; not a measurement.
{"formula": "VCr2B2", "space_group": "P4/mbm", "property": "Bader charges", "method": {"name": "r²SCAN, with Bader's analysis of the density", "program": "our DFT code", "known_error": "In our tests on over 100 crystals, our DFT code's and VASP's mean charges of an element differed by 0.01 e in the median, and by about 0.3 e at most, in perchlorates, where our DFT code's match a calculation with all the electrons."}, "notes": ["A Bader charge is not an oxidation state: in a salt it's usually smaller, and in an alloy it also counts how the atoms share the space.", "Our own script averages the atoms' charges, and gives any maximum of the density on a bond between two like atoms of a non-metal or metalloid to those atoms.", "Electrons between the atoms, as in an electride, count as an atom's unless the density has a maximum there.", "The remaining notes are on the crystal's structure and ground state.", "r²SCAN puts the magnetic metals Cr, Fe and Co too low in energy beside many of their compounds, so one that has been made can seem unstable, most of all where that element is among its competing phases."], "values": {"mean_charges_e": {"V": 0.89, "Cr": 0.62, "B": -1.06}, "mean_basin_volumes_Å3": {"V": 9.1, "Cr": 9.3, "B": 8.9}}, "structure": {"cell": {"a": 5.616, "c": 2.886}, "sites": [["V", "2a", 0, 0, 0], ["Cr", "4h", 0.1776, 0.6776, 0.5], ["B", "4g", 0.387, 0.887, 0]], "relaxed_in": "r²SCAN", "starting_structure": "a calculated one from the Open Quantum Materials Database"}, "ground_state": {"method": "r²SCAN", "program": "our DFT code", "energy_above_hull_meV_per_atom": 83, "magnetic_order": "none"}, "run_times": {"this_property": ["Our DFT code, r²SCAN single point with Bader charges (10 atoms, 980 k-points): 28 s on 4 vCPUs (AMD EPYC)."]}}